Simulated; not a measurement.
{"material": "amorphous SiO₂/largely crystalline HfO₂ with an oxide layer of 50% Al and 50% Ge", "family": "dipole layers between amorphous silica and largely crystalline hafnia", "design": {"dopant": "Ge", "codopant": "Al", "share": 50}, "added_cations_1e14_per_cm2": {"Al": 3.63, "Ge": 3.63}, "method": "Learned potentials made this structure. NEP89 quenched the two films, and PET-MAD relaxed them, and then, with every mass set to 25 u, melted the middle of the stack at 5000 K, held it at 3200 K for 4.5 ps, cooled it to 1400 K in 9 ps and then to 100 K, and relaxed it. r²SCAN at 500 eV (PAW, Γ point, dipole correction) then relaxed it for up to 12 steps, towards 0.12 eV/Å. Atoms tagged 0 stayed where the potentials put them, and those tagged 2 moved as one body. The undoped stacks' and crystalline oxides' values were calculated beforehand in the DFT code, with the same PAW files. A threshold shift is the vacuum step of a blank, which is the same stack with a layer of HfO₂, less this stack's.", "check_against_measurements": "This method missed its check: for six elements, differences between mean shifts were 0.32 V off, where 0.25 was allowed and predicting no change gives 0.44. That supports a large change's direction, and not its size. The other quantities are unchecked. Measured with Al alone, in other stacks: +40 mV for each 10¹⁴/cm² (Suarez-Segovia et al., IEEE Electron Device Letters), and +0.12 V for 0.56 nm of its oxide (Zheng et al., IEEE Transactions on Electron Devices, 2022). No measured shift was compared for Ge.", "limits": "There is no silicon channel, gate metal or fixed charge, and the layer was put at the interface by hand. The potentials have no explicit long-range electrostatics. PET-MAD's energies favour large dipoles more than r²SCAN's do, so it probably exaggerates differences between layers. The slab's free faces can set its gap. The melt's height is fixed by an assumed volume for each oxide, which the added thickness mostly repeats.", "note": "This is one small glass. Its step scatters from glass to glass by 0.6 to 1.2 V, depending on the layer, so only the mean of many is a prediction. A state's shares are as the DFT code divides it among the atoms, and another division would give other shares.", "zero_of_the_shifts": "The blank only adds HfO₂ to HfO₂, which should shift nothing, yet its vacuum step lies 0.26 ± 0.05 V from that of the stack with no layer, for an unknown cause. So the zero of these shifts is unsure by about that much, and those from the blank were mostly more negative than the measured ones.", "threshold_shift_of_all_cells_V": {"mean": 0.237, "standard_error": 0.084, "cells": 124, "mean_from_the_stack_with_no_layer": 0.502}, "r2SCAN": {"vacuum_step_hafnia_less_silica_eV": -1.5, "slab_gap_eV": 4.348, "highest_filled_state_shares": {"Si": 0.01, "O": 0.94, "Hf": 0.03, "Ge": 0.01, "Al": 0.01}, "lowest_empty_state_shares": {"Si": 0.0, "O": 0.44, "Hf": 0.33, "Ge": 0.22, "Al": 0.01}, "threshold_shift_V": -0.126, "largest_force_left_eV_per_angstrom": 0.096, "dopants": {"Al": {"effective_coordination_number": 4.29, "oxygen_bond_angstrom": 1.803, "share_of_its_oxygens_on_Si": 0.29, "share_of_its_oxygens_on_Hf": 0.65}, "Ge": {"effective_coordination_number": 4.18, "oxygen_bond_angstrom": 1.787, "share_of_its_oxygens_on_Si": 0.12, "share_of_its_oxygens_on_Hf": 0.76}}, "Si_O_Si_bridges": 44, "oxygens_on_one_Si": 8, "O_O_bonds": 0}, "structure_from_the_learned_potentials": {"cell_angstrom": [10.5, 10.5, 29.0], "elements": "Si Si O O Si O O Si O Si Si Si O O O O Si Si O O O O Si O O O O O Si O Si O O O O O Si O Si O Si O O O O O O O O O Si O Si Si Si Si O Si O O O O O Si Si O O O O O O Si O O O O O O Hf O O O O O Hf O O Hf O Hf O O Hf O O O Hf Hf O Hf Hf O O Hf O O O O Hf Hf O Hf Hf Hf O O O O Hf O O O O O O O Hf O Hf Hf O O Hf O O O O Hf Hf Hf O Hf O O O Ge Al O O O Al Al O Al O O O Ge O O O O Ge O Ge O", "tags": "1001111011100101110100101010010110101001110001111110100011100001001110101122122121122222211111211212222112122221212111122211111121222121212111221111111111111111111111", "positions_angstrom": [[5.704, 2.893, 11.848], [10.06, 7.42, 6.393], [2.42, 7.739, 7.531], [3.465, 8.084, 9.869], [9.898, 2.051, 14.105], [0.707, 3.627, 9.57], [5.986, 5.769, 10.133], [6.4, 3.985, 6.939], [5.119, 10.187, 10.206], [1.697, 0.556, 15.16], [7.456, 0.883, 12.62], [7.18, 6.887, 6.086], [9.618, 8.591, 7.444], [2.242, 9.625, 14.675], [2.889, 2.609, 8.455], [0.679, 9.212, 9.781], [0.954, 4.832, 10.656], [7.104, 4.634, 9.713], [6.654, 5.325, 5.996], [0.957, 6.334, 9.963], [2.307, 5.9, 5.735], [6.117, 7.909, 5.356], [4.742, 5.369, 11.13], [0.992, 3.598, 6.929], [3.93, 4.385, 10.111], [8.722, 7.001, 5.527], [9.579, 7.603, 11.218], [6.251, 1.048, 8.503], [8.091, 9.01, 7.809], [4.534, 1.746, 11.646], [3.432, 8.661, 8.381], [2.417, 0.584, 10.626], [0.601, 0.348, 16.395], [0.709, 1.144, 8.376], [6.581, 3.288, 10.491], [4.889, 4.062, 7.508], [8.942, 6.13, 11.553], [2.571, 5.163, 8.21], [4.986, 8.916, 5.981], [1.714, 7.917, 11.831], [1.56, 0.036, 9.334], [9.56, 6.035, 14.944], [0.806, 8.001, 5.488], [0.138, 6.085, 7.153], [6.625, 2.439, 6.358], [6.725, 10.083, 13.163], [7.427, 0.797, 10.986], [5.121, 4.333, 12.333], [10.194, 3.625, 13.922], [8.461, 5.337, 10.232], [3.306, 8.044, 11.487], [2.778, 10.134, 8.374], [0.6, 7.804, 10.643], [1.266, 2.675, 8.264], [3.678, 4.028, 8.575], [6.469, 0.862, 6.878], [4.097, 6.672, 11.824], [3.956, 0.3, 11.176], [6.674, 2.286, 12.977], [7.447, 4.266, 8.138], [7.717, 10.283, 6.822], [4.834, 8.659, 7.587], [3.55, 8.438, 5.294], [6.623, 0.111, 9.778], [1.484, 5.181, 6.984], [7.299, 7.582, 7.572], [1.96, 4.448, 11.866], [7.644, 9.437, 9.294], [8.982, 1.205, 13.089], [5.354, 0.035, 5.953], [3.78, 9.462, 12.146], [2.321, 7.546, 5.916], [3.913, 7.093, 14.647], [7.818, 4.284, 20.141], [3.668, 4.292, 23.655], [6.114, 7.786, 23.702], [7.759, 0.849, 20.086], [6.433, 6.034, 21.89], [7.55, 0.786, 22.17], [5.138, 4.289, 19.228], [3.713, 6.031, 21.694], [10.269, 7.46, 19.766], [2.609, 7.637, 19.79], [8.967, 9.534, 21.694], [7.551, 4.285, 22.176], [8.921, 7.786, 23.651], [3.667, 0.787, 23.646], [2.302, 7.783, 22.172], [6.109, 0.782, 23.695], [3.233, 5.764, 15.907], [5.134, 0.822, 20.007], [8.322, 4.18, 17.796], [9.539, 9.422, 19.669], [7.292, 6.506, 18.088], [8.915, 0.788, 23.647], [2.698, 2.628, 18.136], [1.178, 7.405, 18.248], [10.215, 6.034, 23.279], [7.869, 7.925, 20.076], [2.302, 4.285, 22.176], [4.967, 9.532, 23.274], [6.432, 2.536, 21.888], [1.187, 9.535, 21.892], [6.218, 4.804, 17.296], [2.322, 5.532, 17.997], [6.112, 4.281, 23.706], [5.203, 1.985, 17.832], [8.961, 2.539, 21.694], [4.964, 6.032, 23.282], [2.299, 0.786, 22.175], [3.712, 2.542, 21.696], [8.986, 5.845, 19.337], [7.554, 7.784, 22.176], [4.11, 2.554, 19.664], [1.183, 6.033, 21.885], [3.224, 10.018, 17.925], [7.851, 6.114, 12.725], [10.235, 1.081, 19.059], [8.831, 2.615, 19.451], [8.919, 4.292, 23.652], [3.715, 9.532, 21.69], [1.182, 2.534, 21.885], [2.556, 0.805, 20.068], [5.972, 9.612, 18.388], [8.547, 9.34, 18.012], [2.472, 7.699, 16.633], [1.627, 0.662, 18.218], [6.993, 7.676, 14.912], [10.214, 9.533, 23.281], [3.951, 5.994, 19.418], [0.864, 7.782, 23.702], [0.858, 0.786, 23.704], [4.964, 2.534, 23.281], [10.412, 4.145, 19.618], [0.862, 4.282, 23.702], [2.598, 4.229, 20.044], [3.671, 7.785, 23.644], [4.12, 9.572, 19.587], [10.213, 2.535, 23.279], [9.559, 4.402, 16.165], [0.565, 3.48, 17.142], [8.963, 0.476, 16.767], [6.438, 9.533, 21.882], [8.961, 6.036, 21.694], [7.281, 4.951, 15.544], [1.395, 4.063, 18.587], [3.93, 2.449, 16.697], [4.951, 9.533, 15.517], [10.216, 6.056, 17.65], [4.464, 4.046, 16.194], [6.44, 0.842, 18.717], [6.53, 9.346, 14.74], [5.168, 7.678, 19.681], [0.955, 4.685, 13.311], [7.793, 1.67, 17.86], [0.84, 1.292, 14.016], [2.884, 1.459, 15.768], [6.705, 8.047, 18.757], [9.224, 2.226, 15.595], [10.262, 5.189, 11.891], [0.778, 9.35, 18.579], [4.784, 6.217, 17.501], [3.5, 8.633, 15.399], [1.815, 5.08, 14.768], [7.888, 6.306, 14.5], [7.739, 10.281, 15.577]]}, "structure_after_r2SCAN": {"cell_angstrom": [10.5, 10.5, 29.0], "elements": "Si Si O O Si O O Si O Si Si Si O O O O Si Si O O O O Si O O O O O Si O Si O O O O O Si O Si O Si O O O O O O O O O Si O Si Si Si Si O Si O O O O O Si Si O O O O O O Si O O O O O O Hf O O O O O Hf O O Hf O Hf O O Hf O O O Hf Hf O Hf Hf O O Hf O O O O Hf Hf O Hf Hf Hf O O O O Hf O O O O O O O Hf O Hf Hf O O Hf O O O O Hf Hf Hf O Hf O O O Ge Al O O O Al Al O Al O O O Ge O O O O Ge O Ge O", "tags": "1001111011100101110100101010010110101001110001111110100011100001001110101122122121122222211111211212222112122221212111122211111121222121212111221111111111111111111111", "positions_angstrom": [[5.817, 2.845, 11.872], [10.06, 7.42, 6.393], [2.42, 7.739, 7.531], [3.488, 8.074, 9.857], [10.287, 1.769, 13.974], [0.775, 3.615, 9.607], [5.998, 5.731, 10.15], [6.4, 3.985, 6.939], [5.167, 10.181, 10.204], [2.076, 0.147, 14.978], [7.652, 0.826, 12.569], [7.18, 6.887, 6.086], [9.618, 8.591, 7.444], [2.651, 9.203, 14.556], [2.889, 2.609, 8.455], [0.71, 9.22, 9.811], [1.005, 4.841, 10.679], [7.132, 4.636, 9.706], [6.654, 5.325, 5.996], [0.966, 6.336, 9.959], [2.307, 5.9, 5.735], [6.117, 7.909, 5.356], [4.762, 5.317, 11.152], [0.992, 3.598, 6.929], [3.948, 4.347, 10.118], [8.722, 7.001, 5.527], [9.646, 7.564, 11.27], [6.251, 1.048, 8.503], [8.091, 9.01, 7.809], [4.621, 1.719, 11.675], [3.432, 8.661, 8.381], [2.468, 0.602, 10.62], [1.036, -0.099, 16.246], [0.709, 1.144, 8.376], [6.688, 3.284, 10.526], [4.889, 4.062, 7.508], [9.003, 6.071, 11.459], [2.571, 5.163, 8.21], [4.986, 8.916, 5.981], [1.772, 7.902, 11.835], [1.575, 0.05, 9.346], [10.09, 5.718, 14.506], [0.806, 8.001, 5.488], [0.138, 6.085, 7.153], [6.625, 2.439, 6.358], [7.042, 9.961, 13.11], [7.503, 0.812, 10.941], [5.186, 4.275, 12.347], [10.634, 3.329, 13.855], [8.489, 5.413, 10.094], [3.36, 8.026, 11.472], [2.778, 10.134, 8.374], [0.648, 7.8, 10.657], [1.266, 2.675, 8.264], [3.678, 4.028, 8.575], [6.469, 0.862, 6.878], [4.16, 6.663, 11.808], [4.005, 0.297, 11.167], [6.808, 2.191, 12.978], [7.447, 4.266, 8.138], [7.717, 10.283, 6.822], [4.834, 8.659, 7.587], [3.55, 8.438, 5.294], [6.66, 0.115, 9.768], [1.484, 5.181, 6.984], [7.299, 7.582, 7.572], [2.022, 4.679, 11.93], [7.665, 9.429, 9.295], [9.212, 1.141, 12.952], [5.354, 0.035, 5.953], [3.84, 9.451, 12.116], [2.321, 7.546, 5.916], [4.385, 6.711, 14.546], [8.355, 3.842, 19.966], [4.233, 3.828, 23.484], [6.678, 7.322, 23.531], [8.336, 0.33, 19.91], [6.998, 5.57, 21.719], [8.115, 0.323, 21.999], [5.674, 3.854, 19.038], [4.277, 5.567, 21.523], [10.775, 7.016, 19.586], [3.159, 7.212, 19.647], [9.532, 9.07, 21.522], [8.116, 3.822, 22.005], [9.486, 7.323, 23.48], [4.232, 0.323, 23.474], [2.866, 7.32, 22.001], [6.673, 0.318, 23.524], [3.676, 5.361, 15.759], [5.68, 0.39, 19.858], [8.879, 3.794, 17.608], [10.02, 9.015, 19.492], [7.798, 6.078, 17.93], [9.48, 0.325, 23.476], [3.2, 2.199, 17.964], [1.695, 6.999, 18.122], [10.78, 5.57, 23.108], [8.395, 7.495, 19.903], [2.867, 3.822, 22.005], [5.531, 9.068, 23.103], [6.997, 2.073, 21.717], [1.752, 9.071, 21.721], [6.73, 4.402, 17.121], [2.833, 5.132, 17.874], [6.677, 3.818, 23.535], [5.649, 1.5, 17.645], [9.525, 2.076, 21.523], [5.529, 5.569, 23.111], [2.863, 0.322, 22.003], [4.276, 2.078, 21.524], [9.496, 5.41, 19.146], [8.118, 7.32, 22.004], [4.636, 2.105, 19.478], [1.748, 5.57, 21.714], [3.733, 9.558, 17.744], [7.929, 5.964, 12.648], [10.733, 0.67, 18.799], [9.371, 2.187, 19.299], [9.484, 3.828, 23.481], [4.28, 9.068, 21.518], [1.746, 2.071, 21.714], [3.089, 0.356, 19.877], [6.461, 9.195, 18.198], [9.011, 8.895, 17.835], [2.965, 7.306, 16.516], [2.156, 0.219, 18.016], [7.644, 7.503, 14.916], [10.779, 9.07, 23.11], [4.506, 5.57, 19.256], [1.428, 7.318, 23.531], [1.422, 0.322, 23.532], [5.528, 2.071, 23.11], [10.954, 3.732, 19.433], [1.427, 3.818, 23.531], [3.151, 3.767, 19.88], [4.236, 7.321, 23.473], [4.648, 9.125, 19.412], [10.778, 2.071, 23.108], [10.163, 4.102, 16.015], [1.103, 3.103, 16.965], [9.435, 0.147, 16.642], [7.002, 9.069, 21.711], [9.526, 5.573, 21.522], [7.834, 4.706, 15.408], [1.947, 3.621, 18.423], [4.403, 2.011, 16.494], [5.378, 9.185, 15.366], [10.705, 5.688, 17.41], [4.938, 3.619, 16.017], [6.941, 0.404, 18.555], [6.976, 9.099, 14.636], [5.726, 7.246, 19.488], [0.955, 4.825, 13.388], [8.249, 1.324, 17.753], [1.152, 0.862, 13.861], [3.262, 1.054, 15.613], [7.269, 7.663, 18.548], [9.718, 1.881, 15.51], [10.226, 5.03, 11.81], [1.287, 8.936, 18.465], [5.292, 5.789, 17.325], [3.947, 8.256, 15.292], [2.034, 4.887, 14.831], [8.341, 6.066, 14.364], [8.128, 10.074, 15.49]]}, "run_times": ["melt and quench of 2 cells with the learned potential PET-MAD, 64 runs (166 atoms): 2,075 to 5,449 s each on 4 vCPUs (AMD EPYC, Intel Xeon).", "r²SCAN relaxation, 128 runs (166 atoms): 101 to 726 s each on 16 vCPUs (AMD EPYC, Intel Xeon).", "HSE06 single point, 4 runs (166 atoms): 355 to 490 s each on 16 vCPUs (AMD EPYC)."]}